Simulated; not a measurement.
{"formula": "AuSb", "space_group": "P6_3/mmc", "property": "optical response and colour of a metal", "method": {"name": "r²SCAN", "program": "dft", "known_error": "In our tests on 21 metals, its reflectance near 633 nm missed the measured one by 4 percentage points in the median, but by 19 to 28 in copper, TiN and AuAl₂, and in an earlier test by 38 in VN."}, "notes": ["The spectrum is that of independent particles, without local fields or spin–orbit coupling. The free electrons' damping isn't calculated, but taken as 0.1 eV. The transitions between bands are smeared by 0.1 eV, and their lifetimes, which would smooth peaks and dips, are left out.", "A reflectance is a flat surface's at normal incidence, and the colour is that of its mirror reflection in daylight. They and ε are means over polarisations. The film is free-standing and has that mean ε, and the sunlight is AM1.5G. The sphere is far smaller than the wavelength, and a value for a range is a mean over photon energy. The dip is the lowest clear local minimum from 390 to 750 nm, and its place is only rough.", "r²SCAN puts the filled d bands of Au too high, so any transitions from them begin too low, in a true metal by some tenths of an eV.", "The lowest plasmon is taken as the first energy at which ε₁ rises through zero with an ε₂ under 2, or under 5 if that zero is sharp. The strongest peak of energy loss can lie far higher. Over 8 eV ε₁ often grazes zero, so the plasmon can be many eV wide, and another zero could have counted. Its energy hasn't been tested against measurement."], "caution": "The crystal's structure or ground state is in some doubt; see the notes after the results.", "values": {"unscreened_plasma_energy_of_free_electrons_eV": 7.99, "least_unscreened_plasma_energy_over_polarisations_eV": 7.77, "polarisation_of_plasmon_and_onset": "none, as they are those of the mean ε", "lowest_plasmon_eV": 12.5, "interband_onset_eV": null, "reflectance_percent": {"450 nm": 62, "550 nm": 67, "633 nm": 69, "650 nm": 69}, "permittivity_at_633_nm": {"ε1": -13, "ε2": 18}, "dip_in_reflectance": {"wavelength_nm": 400, "reflectance_percent": 56}, "interband_ε2": {"0.5 eV": 40, "0.75 eV": 40, "1 eV": 23, "1.25 eV": 16, "1.5 eV": 17, "2 eV": 17, "3 eV": 12, "5 eV": 4.9}, "plasmonic_quality_−ε1/ε2_at_633_nm": 0.72, "colour_CIELAB": {"L*": 86, "a*": -1, "b*": 5, "C*": 5}, "sunlight_absorbed_by_an_opaque_piece_percent": 25, "daylight_through_a_10_nm_film_percent": 25, "width_of_hyperbolic_range_eV": 0.0, "absorption_of_a_small_sphere_in_water_um2_per_um3": {"400 to 700 nm": 17, "700 to 1350 nm": 3.3}, "mean_interband_ε2_from_800_to_2500_nm": 26}, "structure": {"cell": {"a": 4.423, "c": 5.598}, "sites": [["Au", "2a", 0, 0, 0], ["Sb", "2c", "1/3", "2/3", 0.25]], "relaxed_in": "r²SCAN", "starting_structure": "a calculated one from the Alexandria database"}, "ground_state": {"method": "r²SCAN", "program": "dft", "energy_above_hull_meV_per_atom": 60, "magnetic_order": "none"}, "notes_on_the_results": {"notes": ["The free electrons' plasma energy is 7.99 eV (7.8 across c and 8.4 along c). With the transitions between bands, the lowest plasmon lies at 12.50 eV, where the mean ε₁ rises through zero and ε₂, with the free electrons' part, is 1.4.", "The mean ε₂ of the transitions between bands is already over 1 at 0.3 eV, the lowest energy that is looked at, so no onset is given. A clear window, in which it stays under 1 just above the plasmon, is looked for only where the plasmon lies under 5 eV.", "At 633 nm, depending on the polarisation, it reflects 68% across c and 71% along c, a contrast of 3 points.", "The absorption of a small sphere of it in water has no strong, clear peak between 0.5 and 5 eV, but rises to 108 μm² per μm³ by 5 eV. The sphere's plasmon needs ε₁ near −3.5 and a small ε₂.", "The remaining notes are on the crystal's structure and ground state.", "Another structure of this formula, one from Alexandria in space group Fm-3m, lies 33 meV per atom below the crystal."]}, "run_times": {"this_property": ["r²SCAN single point with independent-particle optics (4 atoms, 800 k-points, 64 bands, k·p interpolation between the k-points): 57 s on 4 vCPUs (Intel Xeon)."]}}